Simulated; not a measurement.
{"formula": "ZrCuGa", "space_group": "P6_3/mmc", "property": "electric field gradients and quadrupole couplings", "method": {"name": "r²SCAN", "program": "dft", "known_error": "In our tests on 74 crystals, 83 quadrupole couplings of various elements lay typically 10% from the measured ones, and within 25% four times in five, though small ones can be far off."}, "notes": ["The gradients are for atoms at rest. Vzz is the tensor's principal value of largest size. A coupling is the size of eQVzz/h, for the isotope's tabulated quadrupole moment Q (Stone, IAEA, INDC(NDS)-0833, 2021).", "The remaining notes are on the crystal's structure and ground state.", "A real form can lie above another if it is made at high pressure or temperature. DFT can also misrank two forms, as r²SCAN puts rutile above anatase, and hcp Co above bcc."], "caution": "Some of these results are doubtful; see the notes after them.", "values": {"sites": {"Zr": {"Vzz_1e21_V_per_m2": -9.57, "asymmetry": 0.0, "isotope": "91Zr", "quadrupole_coupling_size_MHz": 40.7, "highest_NQR_line_MHz": 12.2}, "Cu": {"Vzz_1e21_V_per_m2": 2.61, "asymmetry": 0.0, "Vzz_axis": "along c", "isotope": "63Cu", "quadrupole_coupling_size_MHz": 13.9, "highest_NQR_line_MHz": 6.95}, "Ga": {"Vzz_1e21_V_per_m2": 8.86, "asymmetry": 0.0, "isotope": "69Ga", "quadrupole_coupling_size_MHz": 36.6, "highest_NQR_line_MHz": 18.3}}}, "structure": {"cell": {"a": 4.195, "c": 6.484}, "sites": [["Zr", "2a", 0, 0, 0], ["Cu", "2c", "1/3", "2/3", 0.25], ["Ga", "2d", "1/3", "2/3", 0.75]], "relaxed_in": "r²SCAN", "starting_structure": "a calculated one from the Materials Project"}, "ground_state": {"method": "r²SCAN", "program": "dft", "energy_above_hull_meV_per_atom": 25, "magnetic_order": "none"}, "notes_on_the_results": {"notes": ["By Löwdin's projections, Cu's d orbitals hold 9.65 electrons, and dxy + dx²−y² − (dxz + dyz)/2 − dz² is −0.06, with z along the axis of Vzz. These counts move charge from anions to cations, so they compare only between sites with like neighbours, and to about 0.03 electron. A positive imbalance makes Vzz more positive, but uneven p orbitals, which aren't counted, often outweigh it.", "At Zr and Ga, a coarser mesh of k-points may change the gradient by up to a quarter, or by 0.04 × 10²¹ V/m² where it is small.", "The remaining notes are on the crystal's structure and ground state.", "The crystal lies 25 meV per atom above another structure of this formula, one built by analogy with a form of ZrAuGa, in space group P-6m2."]}, "run_times": {"this_property": ["r²SCAN single point with electric field gradients (6 atoms, 5,200 k-points): 6 s on 16 vCPUs (AMD EPYC).", "r²SCAN single point with electric field gradients (6 atoms, 2,250 k-points): 19 s on 4 vCPUs (Intel Xeon).", "r²SCAN single point (6 atoms, 1,152 k-points): 8 s on 4 vCPUs (AMD EPYC).", "Together these used 3.4 vCPU-minutes."]}}